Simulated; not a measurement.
{"title": "Oxidant's insertion, on hydroxylated β-Ga₂O₃(010), with 5.8 terminal OH and 5.8 bridging OH per nm²: first GaEt₃ binds at O–H and loses Et as C₂H₆; and in this step N₂O puts one oxygen into the grafted atom's bond to Et", "sort": "oxidant's insertion", "process": "Steps of this sort occur in a co-reactant's half-cycle of atomic layer deposition. These molecules and this surface are one of many combinations that were calculated for comparison, and need not be a working process.", "equation": "O–GaEt₂* + N₂O → O–GaEt(OEt)* + N₂", "notation": "A star marks what is bound to the surface. The atoms before a grafted atom count the surface's hydrogens that its ligands have taken, and it may be bonded to more. Et is ethyl.", "surface": "hydroxylated β-Ga₂O₃(010), with 5.8 terminal OH and 5.8 bridging OH per nm², carrying the product of O–H* + GaEt₃ → O–GaEt₂* + C₂H₆. Its Ga atom is bonded to one O and one OH of the face's own", "molecules": ["GaEt₃, triethylgallium (TEGa)", "N₂O, nitrous oxide"], "series": [{"series": "on several surfaces: first GaEt₃ binds at X–H and loses Et as C₂H₆; and in this step N₂O puts one oxygen into the grafted atom's bond to Et", "what_changes": "the surface", "here": "hydroxylated β-Ga₂O₃(010), with 5.8 terminal OH and 5.8 bridging OH per nm²"}, {"series": "on hydroxylated β-Ga₂O₃(010), with 5.8 terminal OH and 5.8 bridging OH per nm²: first GaL₃ binds at O–H and loses L as HL; and in this step N₂O puts one oxygen into the grafted atom's bond to L", "what_changes": "the ligand L", "here": "Et"}, {"series": "on hydroxylated β-Ga₂O₃(010), with 5.8 terminal OH and 5.8 bridging OH per nm²: first GaEt₃ binds at O–H and loses Et as C₂H₆; and in this step a molecule puts one oxygen into the grafted atom's bond to Et", "what_changes": "the molecule", "here": "N₂O"}], "method": {"slab": "The slab was cut from the bulk crystal, with 6 planes, of which the lowest 2 are held. Water was split on it, at places that were sought with the learned potential PET-MAD and ranked in r²SCAN+rVV10. Its back has the same ending, which is held too. The cell has r²SCAN+rVV10's own lattice constants. For this record DFT relaxed all but the 64 held atoms of the slab's 182 (Ga₄₉C₄H₄₁O₈₈), in a periodic cell of 11.59 by 12.21 Å at 104° (1.37 nm²) that is 27.5 Å high.", "dft": "Plane-wave PAW DFT in our DFT code, with a cutoff of 540 eV (around which the plane waves fade out), the Γ point alone, Gaussian smearing of 0.01 eV and a dipole correction. Each gas is one molecule in a box, at the same cutoff. Structures were converged on r²SCAN+rVV10's own forces, to 0.03 eV/Å unless a doubt says otherwise, by our optimiser, in which a learned potential only chooses the next point. Each energy is then a single point with a search for lower electronic states, magnetic ones included. The values in HSE06-D3(BJ), rev-vdW-DF2, RPBE and ωB97M-V are such single points on r²SCAN+rVV10's structures, and not those methods' own minima or saddles. RPBE has no dispersion term, so can put a state that dispersion binds, as it does a large adsorbed molecule, far too high.", "search": "Paths were searched with the potential PET-MAD (PET-MAD-S 1.6, learned from r²SCAN without spin), with D3(BJ) added. From 2 choices of reacting atoms it relaxed 224 poses with the bonds half made, tried to climb from 32 of them to saddles, and drove the bonds from 20 other starts, and found 13 paths, repeats included. A second learned potential made 178 further searches for saddles and relaxed 200 poses of the adsorbed gas. 7 of the lowest paths were then tried in DFT. The record gives one that runs downhill from the gas if there is one, and otherwise the lowest, preferring those without side reactions. Each saddle has a negative curvature in DFT, and was followed down on both sides. A lower path, or another reaction altogether, may exist. Any barrier between the gas and the path's start wasn't searched for in DFT.", "zero_point_terms": "They are harmonic, from the vibrations of 17 atoms at and around the reacting bonds, with all the others held. Each is for r²SCAN+rVV10's own states, and needn't suit a method whose value is between others.", "warnings": "The optimiser's points go through the program's interface for dynamics, which can warn of a trajectory's energy whenever the search jumps to an unrelated structure. A real change of electronic state at a given structure shows against its single point, and is then listed as a doubt."}, "known_errors": ["This sort of step hasn't been checked against measurements. Where 17 of our saddles' energies from the gas were set against experiments, mostly for small molecules on silicon and metals, r²SCAN+rVV10 was off by 0.38 eV on average (70% of their mean size), and too low in 16. On the same structures the error was 0.30 eV (55%) in rev-vdW-DF2, 0.28 eV (51%) in RPBE.", "In 97 random steps of this kind, searched with one potential, a second search with twice the tries found a path more than 0.1 eV lower, or one with no barrier, in 16, where barriers averaged 0.9 eV. Three slower ones hadn't ended, and neither search can find a mechanism that wasn't among its routes.", "On our structures, mostly of non-metals, VASP's single points repeated 133 of r²SCAN+rVV10's barriers to 0.008 eV on average (1% of their mean size), and 159 reaction energies to 0.012 eV (1%). A finer k-mesh moved such values by under 0.01 eV on average (under 1%), and by 0.17 eV at most.", "Energies are electronic ones, extrapolated to no smearing, with no zero-point, thermal or entropy terms and no spin–orbit coupling. They hold for this slab and coverage, and the slab's size wasn't varied for this case."], "reacting_bonds": {"site_and_mechanism": "with the oxygen entering the bond", "bonds_to_form": ["Ga168–O185", "C177–O185"], "bonds_to_break": ["Ga168–C177", "O185–N184"]}, "outcome": "One saddle was found on the path.", "values": [{"quantity": "barrier", "definition": "The energy of the saddle less that of the adsorbed complex. The path itself starts 0.10 eV above the latter, and no barrier between those two was calculated.", "eV": {"r²SCAN+rVV10": 2.07, "HSE06-D3(BJ)": 2.35, "rev-vdW-DF2": 1.87, "RPBE": 1.86, "ωB97M-V": 2.49}, "agreement": "The slab's 4 methods with dispersion span 0.62 eV, or 30% of r²SCAN+rVV10's value.", "zero_point_term_to_add_eV": {"r²SCAN+rVV10": -0.11}}, {"quantity": "saddle's energy from the gas", "definition": "The energy of the saddle less that of the reactants apart. It's negative where the saddle lies below the gas's level.", "eV": {"r²SCAN+rVV10": 1.64, "HSE06-D3(BJ)": 2.04, "rev-vdW-DF2": 1.58, "RPBE": 2.16, "ωB97M-V": 2.07}, "agreement": "The slab's 4 methods with dispersion agree on the sign, and span 0.49 eV, or 30% of r²SCAN+rVV10's value. RPBE, without dispersion, has the same sign as r²SCAN+rVV10.", "zero_point_term_to_add_eV": {"r²SCAN+rVV10": -0.08}}, {"quantity": "reverse barrier", "definition": "The energy of the saddle less that of the path's end.", "eV": {"r²SCAN+rVV10": 5.07, "HSE06-D3(BJ)": 5.51, "rev-vdW-DF2": 4.78, "RPBE": 4.84, "ωB97M-V": 6.03}, "agreement": "The slab's 4 methods with dispersion span 1.25 eV, or 25% of r²SCAN+rVV10's value.", "zero_point_term_to_add_eV": {"r²SCAN+rVV10": -0.09}}, {"quantity": "largest rise", "definition": "Each method's own largest rise from one state to a later one, between the reactants and the products, among the states that it calculated. In r²SCAN+rVV10 it's from the adsorbed complex to the saddle.", "eV": {"r²SCAN+rVV10": 2.07, "HSE06-D3(BJ)": 2.35, "rev-vdW-DF2": 1.87, "RPBE": 2.16, "ωB97M-V": 2.49}, "agreement": "The slab's 4 methods with dispersion span 0.62 eV, or 30% of r²SCAN+rVV10's value.", "zero_point_term_to_add_eV": {"r²SCAN+rVV10": -0.11}}, {"quantity": "adsorption energy", "definition": "The energy of the adsorbed complex less that of the reactants apart. It's negative where the gas binds, before it reacts. Only places near the reacting sites were searched.", "eV": {"r²SCAN+rVV10": -0.42, "HSE06-D3(BJ)": -0.31, "rev-vdW-DF2": -0.3, "RPBE": 0.3, "ωB97M-V": -0.42}, "agreement": "The slab's 4 methods with dispersion agree on the sign, and span 0.12 eV, or 29% of r²SCAN+rVV10's value. RPBE, without dispersion, has the opposite sign to r²SCAN+rVV10.", "zero_point_term_to_add_eV": {"r²SCAN+rVV10": 0.03}}, {"quantity": "reaction energy", "definition": "The energy of the products apart less that of the reactants apart. It's negative where the step releases energy. The surface after was relaxed from this path's end, and may not be in its lowest form.", "eV": {"r²SCAN+rVV10": -3.21, "HSE06-D3(BJ)": -3.27, "rev-vdW-DF2": -3.05, "RPBE": -2.85, "ωB97M-V": -3.73}, "agreement": "The slab's 4 methods with dispersion agree on the sign, and span 0.68 eV, or 21% of r²SCAN+rVV10's value. RPBE, without dispersion, has the same sign as r²SCAN+rVV10.", "zero_point_term_to_add_eV": {"r²SCAN+rVV10": -0.01}}, {"quantity": "reaction energy to the lowest product found", "definition": "The same equation's energy, to the lowest product of a separate search over sites and conformers, which a learned potential proposed and DFT relaxed. No path to that product was calculated. This case's series take this value. Its route or site, before it relaxed: with the oxygen entering the bond. In it Ga168 is bonded to O138, O185, C177 and O155; C170 is bonded to H175, H174, O185 and C169; O185 is bonded to C170, Ga168 and Ga127.", "eV": {"r²SCAN+rVV10": -3.73, "HSE06-D3(BJ)": -3.7, "rev-vdW-DF2": -3.43, "RPBE": -3.01, "ωB97M-V": -4.33}, "agreement": "The slab's 4 methods with dispersion agree on the sign, and span 0.90 eV, or 24% of r²SCAN+rVV10's value. RPBE, without dispersion, has the same sign as r²SCAN+rVV10."}, {"quantity": "reaction energy before anything leaves", "definition": "The energy of the path's end less that of the reactants apart.", "eV": {"r²SCAN+rVV10": -3.42, "HSE06-D3(BJ)": -3.47, "rev-vdW-DF2": -3.21, "RPBE": -2.68, "ωB97M-V": -3.95}, "agreement": "The slab's 4 methods with dispersion agree on the sign, and span 0.74 eV, or 22% of r²SCAN+rVV10's value. RPBE, without dispersion, has the same sign as r²SCAN+rVV10.", "zero_point_term_to_add_eV": {"r²SCAN+rVV10": 0.01}}, {"quantity": "desorption energy of what leaves", "definition": "The energy of the products apart less that of the path's end. It includes the surface's relaxation afterwards, and no barrier to it was searched for.", "eV": {"r²SCAN+rVV10": 0.22, "HSE06-D3(BJ)": 0.2, "rev-vdW-DF2": 0.16, "RPBE": -0.16, "ωB97M-V": 0.22}, "agreement": "The slab's 4 methods with dispersion agree on the sign, and span 0.06 eV, or 27% of r²SCAN+rVV10's value. RPBE, without dispersion, has the opposite sign to r²SCAN+rVV10.", "zero_point_term_to_add_eV": {"r²SCAN+rVV10": -0.02}}], "rate_constants": {"about": "log₁₀ of rates in s⁻¹ over one saddle at one site, by harmonic transition-state theory. Each takes its method's energies, and r²SCAN+rVV10's quantum vibrations of the atoms that the zero-point terms cover, with those under 50 cm⁻¹ raised to that. The spread is that of the methods with dispersion. It isn't the whole error, since tunnelling, other paths, anharmonic motion and the other atoms' entropy are left out. None is given where a barrier is too low for the theory, or from a molecule that the method binds by under 3kT. They haven't been checked against measurements, and aren't rates of growth or etching.", "tables": [{"of": "From the gas over the saddle. It's for a free site and an ideal gas at 1 Torr, and holds while adsorbed molecules mostly desorb again. None is given where they would mostly fill the site.", "rates": [{"celsius": 100, "log10_per_second": {"r²SCAN+rVV10": -18.8, "HSE06-D3(BJ)": -24.2, "rev-vdW-DF2": -17.9, "RPBE": -25.8, "ωB97M-V": -24.6}, "spread_in_decades": 6.7}, {"celsius": 200, "log10_per_second": {"r²SCAN+rVV10": -14.2, "HSE06-D3(BJ)": -18.4, "rev-vdW-DF2": -13.4, "RPBE": -19.6, "ωB97M-V": -18.7}, "spread_in_decades": 5.3}, {"celsius": 300, "log10_per_second": {"r²SCAN+rVV10": -11.1, "HSE06-D3(BJ)": -14.6, "rev-vdW-DF2": -10.5, "RPBE": -15.6, "ωB97M-V": -14.9}, "spread_in_decades": 4.4}, {"celsius": 400, "log10_per_second": {"r²SCAN+rVV10": -8.9, "HSE06-D3(BJ)": -11.9, "rev-vdW-DF2": -8.4, "RPBE": -12.8, "ωB97M-V": -12.1}, "spread_in_decades": 3.7}]}, {"of": "From the adsorbed complex over the saddle. The molecule can desorb instead, so this doesn't rank gases by how readily they react.", "rates": [{"celsius": 100, "log10_per_second": {"r²SCAN+rVV10": -14.1, "HSE06-D3(BJ)": -18.0, "rev-vdW-DF2": -11.5, "RPBE": null, "ωB97M-V": -19.9}, "spread_in_decades": 8.4}, {"celsius": 200, "log10_per_second": {"r²SCAN+rVV10": -8.4, "HSE06-D3(BJ)": -11.5, "rev-vdW-DF2": -6.3, "RPBE": null, "ωB97M-V": -13.0}, "spread_in_decades": 6.7}, {"celsius": 300, "log10_per_second": {"r²SCAN+rVV10": -4.7, "HSE06-D3(BJ)": -7.2, "rev-vdW-DF2": -3.0, "RPBE": null, "ωB97M-V": -8.4}, "spread_in_decades": 5.4}, {"celsius": 400, "log10_per_second": {"r²SCAN+rVV10": -2.1, "HSE06-D3(BJ)": -4.2, "rev-vdW-DF2": -0.6, "RPBE": null, "ωB97M-V": -5.3}, "spread_in_decades": 4.7}]}, {"of": "Backwards from the path's end over the saddle. The molecule can desorb instead, so this doesn't rank gases by how readily they react.", "rates": [{"celsius": 100, "log10_per_second": {"r²SCAN+rVV10": -55.6, "HSE06-D3(BJ)": -61.6, "rev-vdW-DF2": -51.7, "RPBE": null, "ωB97M-V": -68.5}, "spread_in_decades": 16.8}, {"celsius": 200, "log10_per_second": {"r²SCAN+rVV10": -41.4, "HSE06-D3(BJ)": -46.1, "rev-vdW-DF2": -38.3, "RPBE": null, "ωB97M-V": -51.6}, "spread_in_decades": 13.3}, {"celsius": 300, "log10_per_second": {"r²SCAN+rVV10": -32.1, "HSE06-D3(BJ)": -36.0, "rev-vdW-DF2": null, "RPBE": null, "ωB97M-V": -40.5}}, {"celsius": 400, "log10_per_second": {"r²SCAN+rVV10": -25.5, "HSE06-D3(BJ)": -28.8, "rev-vdW-DF2": null, "RPBE": null, "ωB97M-V": -32.7}}]}]}, "states": {"about": "All of these are r²SCAN+rVV10's, unless a key names another method. An atom's number is its place in the cell, and a bonded neighbour is any atom within about 1.3 times the sum of the covalent radii, which at a saddle can be a mere contact. Energies count from the surface before the step, with any arriving gas far away. An imaginary wavenumber is from DFT's curvature along a direction that the optimiser's model gave, so its size is a lower limit. Stiff vibrations are the harmonic ones above 1300 cm⁻¹, of the atoms around the reacting bonds alone. A slab's gap and edges are those of the whole thin slab at its k-points, surface states and underside included, so they aren't the material's own. Where a molecule has no bound empty level, its LUMO is a state of its box. The dipole is the whole cell's, and is positive where its positive end is on top.", "in_order": [{"state": "the surface before the step", "is": "a minimum", "lengths_Å": {"Ga168–C177": 1.99}, "bonded_neighbours_Å": {"Ga168": "O138 1.93, O155 2.00, C170 1.97, C177 1.99", "C177": "H181 1.10, H182 1.10, C176 1.53, Ga168 1.99"}, "bader_charges_e": {"Ga168": 1.54, "C177": -0.35}, "gap_eV": {"r²SCAN+rVV10": 2.6, "HSE06-D3(BJ)": 3.53}, "band_edges_from_the_vacuum_eV": {"r²SCAN+rVV10": {"highest_filled": -5.9, "lowest_empty": -3.3}, "HSE06-D3(BJ)": {"highest_filled": -6.47, "lowest_empty": -2.94}}, "dipole_e_Å": 0.08}, {"state": "the arriving gas", "is": "a molecule of N₂O", "lengths_Å": {"O185–N184": 1.18}, "stiff_vibrations_per_cm": [1339, 2343], "bonded_neighbours_Å": {"N184": "N183 1.13, O185 1.18", "O185": "N184 1.18"}, "bader_charges_e": {"N184": 0.17, "O185": -0.36}, "homo_lumo_gap_eV": {"r²SCAN+rVV10": 7.43, "HSE06-D3(BJ)": 8.63}}, {"state": "the adsorbed complex", "is": "a minimum off the path, the lowest that was found with the gas whole, which may lie at another site", "energy_eV": -0.42, "lengths_Å": {"O185–N184": 1.18, "O185–Ga128": 2.77, "N184–Ga128": 3.3}, "bonded_neighbours_Å": {"Ga128": "O108 1.87, O130 1.87, O136 1.91, O155 1.93, O111 2.05", "N184": "N183 1.12, O185 1.18", "O185": "N184 1.18"}, "bader_charges_e": {"Ga128": 2.02, "N184": 0.17, "O185": -0.41, "sum over the atoms from the gas": -0.01}, "gap_eV": {"r²SCAN+rVV10": 2.57, "HSE06-D3(BJ)": 3.51}, "dipole_e_Å": -0.01}, {"state": "the path's start", "is": "a minimum", "energy_eV": -0.33, "lengths_Å": {"Ga168–O185": 4.65, "C177–O185": 5.0, "Ga168–C177": 1.99, "O185–N184": 1.18}}, {"state": "the saddle", "is": "a saddle", "energy_eV": 1.64, "lengths_Å": {"Ga168–O185": 2.02, "C177–O185": 2.34, "Ga168–C177": 2.23, "O185–N184": 1.44}, "angles_deg": {"C177–Ga168–O185": 67, "N184–O185–Ga168": 125, "Ga168–C177–O185": 52, "N184–O185–C177": 168}, "imaginary_wavenumber_per_cm": 716, "bonded_neighbours_Å": {"Ga168": "O138 1.92, O185 2.02, O155 2.05, C170 1.97, C177 2.23", "C177": "H181 1.09, H182 1.10, C176 1.51, Ga168 2.23", "N184": "N183 1.12, O185 1.44", "O185": "N184 1.44, Ga168 2.02"}, "bader_charges_e": {"Ga168": 1.63, "C177": -0.23, "N184": 0.09, "O185": -0.57}, "gap_eV": {"r²SCAN+rVV10": 1.77, "HSE06-D3(BJ)": 2.24}, "dipole_e_Å": 0.02}, {"state": "the path's end", "is": "a minimum", "energy_eV": -3.42, "lengths_Å": {"Ga168–O185": 1.85, "C177–O185": 1.42, "Ga168–C177": 2.82, "O185–N184": 4.11}, "bonded_neighbours_Å": {"Ga168": "O185 1.85, O138 1.90, O155 1.95, C170 1.95", "C177": "H181 1.10, H182 1.10, O185 1.42, C176 1.52", "N184": "N183 1.09", "O185": "C177 1.42, Ga168 1.85"}, "bader_charges_e": {"Ga168": 1.71, "C177": 0.59, "N184": 0.04, "O185": -1.22}, "gap_eV": {"r²SCAN+rVV10": 3.1, "HSE06-D3(BJ)": 4.17}, "dipole_e_Å": 0.06}, {"state": "the surface after the step", "is": "a minimum", "lengths_Å": {"Ga168–O185": 1.84, "C177–O185": 1.42, "Ga168–C177": 2.82}, "bonded_neighbours_Å": {"Ga168": "O185 1.84, O138 1.90, O155 1.95, C170 1.95", "C177": "H181 1.10, H182 1.10, O185 1.42, C176 1.52", "O185": "C177 1.42, Ga168 1.84"}, "bader_charges_e": {"Ga168": 1.71, "C177": 0.59, "O185": -1.22}, "gap_eV": {"r²SCAN+rVV10": 3.06, "HSE06-D3(BJ)": 4.12}, "band_edges_from_the_vacuum_eV": {"r²SCAN+rVV10": {"highest_filled": -6.41, "lowest_empty": -3.35}, "HSE06-D3(BJ)": {"highest_filled": -7.12, "lowest_empty": -3.0}}, "dipole_e_Å": 0.04}, {"state": "the leaving gas", "is": "a molecule of N₂", "stiff_vibrations_per_cm": [2430], "bonded_neighbours_Å": {"N184": "N183 1.09"}, "bader_charges_e": {"N184": 0.0}, "homo_lumo_gap_eV": {"r²SCAN+rVV10": 9.16, "HSE06-D3(BJ)": 10.84}}]}, "structures": {"about": "Positions in Å of the reacting groups and the atoms that hold them, with the vacuum along +z. The slab is periodic in its plane, so two bonded atoms may be printed a cell apart. The minima and saddles are r²SCAN+rVV10's.", "the path's start": "O138 8.67 5.87 15.75; O155 10.32 7.69 17.16; Ga168 8.64 6.67 17.50; C170 7.33 8.04 18.01; C176 10.23 5.43 19.72; C177 8.88 5.37 18.99; H181 8.08 5.65 19.69; H182 8.63 4.34 18.70; N183 13.63 5.63 18.60; N184 13.39 6.67 18.26; O185 13.14 7.76 17.89", "the saddle": "O138 8.70 5.87 15.75; O155 10.34 7.69 17.12; Ga168 8.68 6.56 17.55; C170 7.48 7.99 18.16; C176 7.95 3.40 18.80; C177 7.64 4.85 18.53; H181 7.35 5.39 19.43; H182 6.87 4.98 17.76; N183 12.20 5.82 18.75; N184 11.18 5.91 19.23; O185 9.78 5.68 19.01", "the path's end": "O138 8.70 5.91 15.74; O155 10.40 7.72 17.16; Ga168 8.74 6.75 17.44; C170 7.39 7.96 18.18; C176 7.42 3.86 18.72; C177 8.33 4.82 19.46; H181 8.88 4.30 20.25; H182 7.72 5.60 19.95; N183 13.20 3.81 17.98; N184 12.87 3.45 18.96; O185 9.28 5.42 18.60"}, "run_times": ["search for the lowest product with the learned potential PET-MAD and D3(BJ), 2 runs (185 to 190 atoms): 898 to 984 s each on 16 vCPUs (AMD EPYC).", "first guesses at the step's saddles with the learned potential PET-MAD and D3(BJ), 2 runs (185 to 190 atoms): 871 to 1,045 s each on 16 vCPUs (AMD EPYC).", "relaxations with a learned potential, and not DFT, 3 runs (182 to 185 atoms): 55 to 80 s each on one shared H100.", "checks of the proposed structures with the learned potential PET-MAD and D3(BJ), 3 runs (185 to 190 atoms): 61 to 243 s each on 8 vCPUs (AMD EPYC, Intel Xeon).", "r²SCAN+rVV10 relaxation in our DFT code, with the learned potential PET-MAD choosing the steps, 16 runs (168 to 185 atoms): 39 to 260 s each on 16 vCPUs (AMD EPYC, Intel Xeon).", "r²SCAN+rVV10 single point in our DFT code, with a search for lower electronic states, 19 runs (168 to 185 atoms): 55 to 225 s each on 16 vCPUs (AMD EPYC, Intel Xeon, Intel Xeon 6975P-C).", "r²SCAN+rVV10 relaxation of a molecule in our DFT code, with the learned potential PET-MAD choosing the steps, 3 runs (2 to 22 atoms): 9 to 37 s each on 8 vCPUs (AMD EPYC, Intel Xeon).", "r²SCAN+rVV10 single point of a molecule in our DFT code, with a search for lower electronic states, 3 runs (2 to 22 atoms): 21 to 35 s each on 8 vCPUs (AMD EPYC, Intel Xeon).", "search for the step's paths with the learned potential PET-MAD and D3(BJ) (185 atoms): 7,932 s on 16 vCPUs (AMD EPYC).", "searches for saddles and their ends with a learned potential, and not DFT, 3 runs (185 atoms): 51 to 246 s each on one shared H100.", "turning groups about their bonds, with no energies: 6 s on 4 vCPUs (AMD EPYC).", "r²SCAN+rVV10 search for saddles and their ends in our DFT code, with the learned potential PET-MAD choosing the steps (185 atoms): 2,552 s on 16 vCPUs (AMD EPYC).", "rev-vdW-DF2 single point in our DFT code, with a search for lower electronic states, 2 runs (182 to 183 atoms): 77 to 212 s each on 16 vCPUs (AMD EPYC, Intel Xeon).", "RPBE single point in our DFT code, with a search for lower electronic states, 2 runs (182 to 183 atoms): 47 to 48 s each on 16 vCPUs (AMD EPYC).", "HSE06-D3(BJ) single point in our DFT code, with a search for lower electronic states (183 atoms): 21 s on one H100.", "ωB97M-V single point in our DFT code, with a search for lower electronic states, 2 runs (182 to 183 atoms): 39 to 42 s each on one H100.", "rev-vdW-DF2 single point of a molecule in our DFT code, with a search for lower electronic states, 2 runs (2 to 3 atoms): 11 to 18 s each on 8 vCPUs (AMD EPYC).", "RPBE single point of a molecule in our DFT code, with a search for lower electronic states, 2 runs (2 to 3 atoms): 11 to 18 s each on 8 vCPUs (Intel Xeon).", "HSE06-D3(BJ) single point of a molecule in our DFT code, with a search for lower electronic states, 2 runs (2 to 3 atoms): 10 to 22 s each on 8 vCPUs (AMD EPYC).", "ωB97M-V single point of a molecule in our DFT code, with a search for lower electronic states, 2 runs (2 to 3 atoms): 31 to 44 s each on 8 vCPUs (AMD EPYC, Intel Xeon).", "HSE06-D3(BJ) single point in our DFT code, with a search for lower electronic states (182 atoms): 23 s on one H200.", "rev-vdW-DF2 single points on 4 structures in our DFT code, with a search for lower electronic states (185 atoms): 315 s on 16 vCPUs (AMD EPYC).", "RPBE single points on 4 structures in our DFT code, with a search for lower electronic states (185 atoms): 179 s on 16 vCPUs (AMD EPYC).", "HSE06-D3(BJ) single points on 4 structures in our DFT code, with a search for lower electronic states (185 atoms): 3,253 s on 16 vCPUs (AMD EPYC).", "ωB97M-V single points on 4 structures in our DFT code, with a search for lower electronic states (185 atoms): 259 s on one H100.", "r²SCAN+rVV10 force constants by finite differences in our DFT code, 5 runs (182 to 185 atoms): 1,021 to 1,500 s each on 16 vCPUs (AMD EPYC, Intel Xeon).", "r²SCAN+rVV10 force constants by finite differences in our DFT code, 2 runs (2 to 3 atoms): 64 to 67 s each on 8 vCPUs (AMD EPYC, Intel Xeon)."]}